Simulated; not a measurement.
{"formula": "Mg3MnH7", "space_group": "P6_3/mmc", "property": "surface energy and band edges", "of": {"face": "(1 0 -1 0)", "termination": "Mg2H3, with 4 H at 0.67 Å beneath it as cut"}, "method": {"name": "r²SCAN on a slab, with HSE06 for the band edges that are marked so", "program": "dft", "known_error": "In our tests on ten faces, ionisation energies were on average 0.4 eV off in HSE06 and 0.8 in r²SCAN, and up to 1.1 and 1.7 too low (MgO), and seven faces' affinities 0.3 and 0.4 eV off on average, and up to 0.9 and 1.2; the surface energy is untested."}, "notes": ["The cut breaks 8.4 Mg–H (2.12 Å) bonds per nm², besides 16.9 Mg–H (2.34 Å) contacts, for the two new faces together.", "The slab is bare and stoichiometric. A learned potential (PET-OMat) chose its cut and starting positions, from which r²SCAN relaxed it, with its middle held. A reconstruction may have been missed.", "The remaining notes are on the crystal's structure and ground state.", "The gap in r²SCAN is typically 20 to 30% too narrow, by our tests."], "structure": {"cell": {"a": 4.646, "c": 10.197}, "sites": [["Mg", "2b", 0, 0, 0.25], ["Mg", "4f", "1/3", "2/3", 0.0655], ["Mn", "2a", 0, 0, 0], ["H", "2c", "1/3", "2/3", 0.25], ["H", "12k", 0.1633, 0.3266, 0.5932]], "relaxed_in": "r²SCAN", "starting_structure": "a calculated one from the Materials Project", "slab": {"atoms": 110, "thickness_A": 20.1, "surface_cell": {"a": 4.65, "b": 10.2, "gamma": 90.0}}}, "values": {"surface_energy_J_per_m2": 0.56, "ionisation_energy_eV": 3.58, "electron_affinity_eV": 1.48, "ionisation_energy_hse06_eV": 4.36, "electron_affinity_hse06_eV": 0.91, "gap_at_face_eV": 2.1, "tensile_surface_stress_averaged_over_directions_N_per_m": 1.0, "outer_atoms_move_out_from_slab_middle_A": {"H": 0.13, "Mg": -0.26}}, "ground_state": {"method": "r²SCAN", "program": "dft", "energy_above_hull_meV_per_atom": 0, "magnetic_order": "none"}, "run_times": {"this_property": ["The learned potential PET-OMat, first guess at the structure, which DFT may not use (22 atoms): 8 s on 4 vCPUs (AMD EPYC).", "The learned potential PET-OMat, screening and relaxations of candidate slabs, 5 runs: from 13 s (at most 128 atoms) to 4.7 min (at most 128 atoms, 8 faces) on 16 vCPUs, summing to 15 min.", "r²SCAN relaxation in a fixed cell, 6 runs (cell with vacuum): from 23 s (66 atoms, 8 k-points, 5 steps) to 3.9 min (242 atoms, 4 k-points, 6 steps) on 16 vCPUs (Intel Xeon), summing to 8.2 min.", "r²SCAN single point, 8 runs (cell with vacuum): from 8 s (66 atoms, 10 k-points) to 91 s (242 atoms, 4 k-points) on 16 vCPUs, summing to 5.1 min.", "r²SCAN single point, 4 runs: from 17 s (22 atoms, 60 k-points) to 40 s (66 atoms, 6 k-points, cell with vacuum) on 4 vCPUs (Intel Xeon), summing to 97 s.", "r²SCAN single point with band energies, 3 runs (cell with vacuum): from 69 s (110 atoms, 10 k-points, bands at 18 k-points) to 8.5 min (242 atoms, 4 k-points, bands at 12 k-points) on 16 vCPUs (Intel Xeon), summing to 11 min.", "r²SCAN single point with band energies, 2 runs (22 atoms, bands at 1 k-point): 9 s (75 k-points) and 9 s (50 k-points) on 4 vCPUs (Intel Xeon).", "HSE06 single point with band energies (22 atoms, 75 k-points, bands at 2 k-points): 22 s on 16 vCPUs (Intel Xeon).", "HSE06 single point, 3 runs (cell with vacuum): from 62 s (66 atoms, 6 k-points) to 2.3 min (110 atoms, 4 k-points) on 16 vCPUs, summing to 5.5 min.", "Together these used 12 vCPU-hours.", "These runs were for 3 cuts of its faces together."]}}